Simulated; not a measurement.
{"reaction": "Ga(OEt)3 + HF → GaF(OEt)2 + EtOH", "what": "Exchange of OEt in triethoxogallium with HF, in the gas", "ligands": {"OEt": "ethoxo"}, "about": "Each species is calculated as one uncharged molecule in vacuum, in its lowest form found, whatever its form in a real solid, liquid or vapour. Molecules are chosen to fill series, and some have never been made.", "series": ["Exchange of OEt in M(OEt)3 with HF, in the gas", "Exchange of X in GaX3 with HF, in the gas", "Exchange of OEt in Ga(OEt)3 with a co-reactant, in the gas"], "method": {"program": "The DFT code, in Gaussian basis sets, with all electrons and scalar relativity (X2C).", "structures": "Shapes, conformers and spins were searched with the learned potential OrbMol-v2. The lowest few of each spin were then relaxed in PBE0-D3(BJ), which also gave the harmonic vibrations. That used x2c-TZVPPall on C and H, and the energies' basis on other atoms.", "energies": "Single points on those structures, each with a search for lower electronic states, in x2c-TZVPPall (quadruple zeta from K on) with added diffuse functions, and with no counterpoise correction. Open shells are unrestricted, and so is a singlet where that lowers it. Each species has the spin that is lowest in ωB97M-V, which is the main method. ωB97M(2) is a double hybrid.", "CCSD(T)": "On restricted Hartree–Fock orbitals, in x2c-TZVPPall, plus MP2's change on going to x2c-QZVPPall with added diffuse functions. Hf to Hg instead have cc-pwCVTZ-PP and cc-pwCVQZ-PP, with core potentials. The valence is correlated, with any shells just under it, and the rest is frozen. It isn't extrapolated to a complete basis.", "thermal_terms": "An ideal gas at 1 bar, of rigid rotors with PBE0-D3(BJ)'s unscaled harmonic vibrations. The entropy of modes under about 100 cm⁻¹ is damped by Grimme's formula. Only one conformer counts, so entropies and free energies of floppy molecules are rough. All the methods share these terms, and the spin–orbit shift.", "charges_and_bond_orders": "Intrinsic charges and spin populations come from the DFT code's own form of intrinsic atomic orbitals, and bond orders are Wiberg–Mayer indices in similar orbitals.", "spin_orbit_coupling": "Only degenerate radicals' first-order lowering is counted, from their PBE0 orbitals, or for a free atom from the DFT code's built-in PBE atom."}, "check_against_measurements": "This reaction counts as unchecked, as the check had too few cases like it. On 30 measured exchange enthalpies (nearly all the mean, per ligand, of replacing all of a centre's halides, methyls or hydrides with HF or water), ωB97M-V is off by a mean of 5 kJ/mol (11%), and passes the marks that were set beforehand.", "check_of_the_search": "Of 139 random reactions that were searched again, with 2.5 times the effort and other random starts, 0 of 263 species and 2 of 32 saddles came out over 4 kJ/mol lower. The largest fall in a barrier was 41 kJ/mol (13%). The reaction enthalpies moved by a mean of 0.1 kJ/mol (0.04%). That leaves out 1 whose repeat hadn't ended.", "products_less_reactants": {"enthalpy_at_298_K_kJ_per_mol": {"ωB97M-V": -24.5, "PBE0-D3(BJ)": -23.8, "r²SCAN-D4": -26.5, "ωB97M(2)": -22.3, "CCSD(T)": -16.8}, "agreement": "The 5 values agree on its sign. They span 10 kJ/mol, or 40% of ωB97M-V's.", "its_parts_kJ_per_mol": {"ωB97M-V electronic energy": -27.3, "spin–orbit shift": 0.0, "PBE0-D3(BJ) zero-point energy": 6.5, "heating to 298 K": -3.6}, "PBE0-D3(BJ)_entropy_at_298_K_J_per_mol_K": 37, "ωB97M-V_Gibbs_energy_at_1_bar_kJ_per_mol": {"298 K": -35, "500 K": -45, "700 K": -54}, "D3(BJ)_dispersion's_part_of_PBE0's_value_kJ_per_mol": 7.9}, "barrier": {"path": "One step, in the reactant's spin, in which one molecule of the co-reactant binds to the centre, and passes a hydrogen to the leaving ligand's donor atom. No other mechanism was searched, and one may be faster. Any complex of the two reactants isn't calculated here. Where a Lewis acid meets a base such as NH3 or H2O, the barrier from their complex can be higher by 100 kJ/mol or more.", "no_result": "In 32 tries the learned potential OrbMol-v2 found no saddle point that joins these reactants and products. That doesn't show that there is none."}, "species": [{"species": "Ga(OEt)3", "name": "triethoxogallium", "formula": "C6H15GaO3", "spin": "singlet", "starts_relaxed": {"by the learned potential": 48, "by DFT, until clearly higher": 3}, "in_PBE0-D3(BJ)": {"bonds_to_the_centre": [{"ligand": "OEt", "count": 3, "distances_Å": {"Ga–O": 1.766}, "bond_order": 0.85, "relaxed_force_constant_N_per_m": 379, "ligand's_intrinsic_charge_e": -0.41}], "angles_degrees": {"O–Ga–O": [120]}, "centre's_charge_e": {"intrinsic": 1.22, "Bader": 1.87}, "dipole_moment_D": 0.41, "highest_filled_level_eV": -7.79, "orbital_gap_eV": 7.15, "zero_point_energy_kJ_per_mol": 554.2, "entropy_at_298_K_J_per_mol_K": 499, "strongest_harmonic_infrared_bands_[cm⁻¹,km/mol]": [[651, 171], [1102, 207], [1134, 480], [3016, 190], [3117, 99]], "atoms_Å": "Ga 0.000 0.000 0.000; C 0.757 3.216 0.388; C 1.743 2.085 0.581; O 1.120 0.896 1.030; H 0.044 2.974 -0.404; H 0.208 3.407 1.312; H 1.275 4.134 0.100; H 2.293 1.908 -0.351; H 2.479 2.354 1.344; C -2.602 0.003 -2.071; C -1.167 -0.161 -2.519; O -0.254 0.510 -1.671; H -3.284 -0.476 -2.778; H -2.864 1.061 -2.005; H -2.755 -0.461 -1.093; H -1.033 0.268 -3.517; H -0.920 -1.227 -2.591; C -1.247 -0.900 2.939; C -0.645 -1.874 1.952; O -0.800 -1.452 0.610; H -2.304 -0.738 2.722; H -1.160 -1.282 3.959; H -0.726 0.061 2.898; H -1.145 -2.845 2.028; H 0.414 -2.037 2.187"}}, {"species": "HF", "name": "hydrogen fluoride", "formula": "HF", "smiles": "F", "spin": "singlet"}, {"species": "GaF(OEt)2", "name": "diethoxofluorogallium", "formula": "C4H10FGaO2", "spin": "singlet", "starts_relaxed": {"by the learned potential": 32, "by DFT, until clearly higher": 3}, "in_PBE0-D3(BJ)": {"bonds_to_the_centre": [{"ligand": "F", "count": 1, "distances_Å": {"Ga–F": 1.752}, "bond_order": 0.66, "relaxed_force_constant_N_per_m": 385, "ligand's_intrinsic_charge_e": -0.57}, {"ligand": "OEt", "count": 2, "distances_Å": {"Ga–O": 1.751}, "bond_order": 0.89, "relaxed_force_constant_N_per_m": 406, "ligand's_intrinsic_charge_e": -0.38}], "angles_degrees": {"F–Ga–O": [119], "O–Ga–O": [123]}, "centre's_charge_e": {"intrinsic": 1.34, "Bader": 1.92}, "dipole_moment_D": 0.62, "highest_filled_level_eV": -8.1, "orbital_gap_eV": 6.97, "zero_point_energy_kJ_per_mol": 375.1, "entropy_at_298_K_J_per_mol_K": 438, "strongest_harmonic_infrared_bands_[cm⁻¹,km/mol]": [[676, 154], [1101, 183], [1125, 238], [3025, 107], [3115, 73]], "atoms_Å": "Ga 0.000 0.000 0.000; F -0.789 1.391 -0.715; C 2.061 0.397 -2.578; C 1.115 -0.769 -2.409; O 0.889 -1.089 -1.045; H 3.007 0.199 -2.072; H 2.266 0.576 -3.636; H 1.625 1.312 -2.167; H 1.539 -1.670 -2.862; H 0.168 -0.562 -2.922; C -0.024 1.936 2.697; C -0.833 0.668 2.549; O -0.194 -0.286 1.717; H 0.975 1.712 3.073; H 0.067 2.453 1.737; H -0.509 2.623 3.395; H -0.956 0.183 3.521; H -1.835 0.903 2.173"}}, {"species": "EtOH", "name": "ethanol", "formula": "C2H6O", "smiles": "CCO", "spin": "singlet"}], "run_times": ["search over shapes, conformers and spins, with the learned potential OrbMol-v2, 4 runs (2 to 25 atoms): 10 to 188 s each on 4 vCPUs (AMD EPYC, Intel Xeon).", "PBE0-D3(BJ) relaxations and vibrations, in the DFT code, 2 runs (18 to 25 atoms): 316 to 454 s each on 8 vCPUs (AMD EPYC).", "single points in four functionals, with PBE0's charges and bond orders, in the DFT code, 2 runs (18 to 25 atoms): 96 to 186 s each on 8 vCPUs (AMD EPYC).", "PBE0-D3(BJ) relaxations and vibrations, in the DFT code, 2 runs (2 to 9 atoms): 4 to 13 s each on 4 vCPUs (AMD EPYC).", "single points in four functionals, with PBE0's charges and bond orders, in the DFT code, 2 runs (2 to 9 atoms): 9 to 28 s each on 4 vCPUs (AMD EPYC).", "CCSD(T) in a triple-zeta basis, and MP2 in a quadruple-zeta one, in the DFT code (25 atoms): 36 s on one H200.", "CCSD(T) in a triple-zeta basis, and MP2 in a quadruple-zeta one, in the DFT code (2 atoms): 3 s on 4 vCPUs (AMD EPYC).", "CCSD(T) in a triple-zeta basis, and MP2 in a quadruple-zeta one, in the DFT code (18 atoms): 358 s on 16 vCPUs (AMD EPYC).", "CCSD(T) in a triple-zeta basis, and MP2 in a quadruple-zeta one, in the DFT code (9 atoms): 7 s on 8 vCPUs (AMD EPYC).", "search for the saddle point, with the learned potential OrbMol-v2 (27 atoms): 771 s on 4 vCPUs (AMD EPYC)."]}